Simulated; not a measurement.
{"formula": "CuInO2", "space_group": "R-3m", "property": "band gap", "method": {"name": "HSE06, without phonons or spin–orbit coupling, but for the values that name the coupling", "program": "dft", "known_error": "In our tests on 80 compounds of Cu or Ag, HSE06 missed the measured gap by 0.35 eV on average, and was usually too narrow."}, "notes": ["HSE06's band edges were sought on its k-mesh, at points where the ground state's bands lie at or near their edges, and where its own levels pointed to a narrower gap. So a place that symmetry doesn't fix is usually taken from those bands, and is only rough.", "Coordinates of k are in the reciprocal axes of the conventional cell.", "The remaining notes are on the crystal's structure and ground state.", "r²SCAN binds monovalent Cu in oxides too weakly against divalent Cu and the metal, by about 0.1 eV for each Cu atom in our test against measurement. So it makes Cu₂O unstable against CuO and Cu, though the real one is stable."], "values": {"band_gap_eV": 1.69, "gap_type": "indirect", "valence_top_at": "near k = (0.28, 0.37, 0.87)", "conduction_bottom_at": "Γ", "least_direct_gap_eV": 2.64, "least_direct_gap_at": "Γ", "band_gap_with_spin_orbit_eV": 1.68}, "structure": {"cell": {"a": 3.307, "c": 17.317}, "sites": [["Cu", "3a", 0, 0, 0], ["In", "3b", 0, 0, 0.5], ["O", "6c", 0, 0, 0.1056]], "relaxed_in": "r²SCAN", "starting_structure": "a measured one from the Crystallography Open Database"}, "ground_state": {"method": "r²SCAN", "program": "dft", "energy_above_hull_meV_per_atom": 21, "band_gap_eV": 0.68, "magnetic_order": "none"}, "notes_on_the_results": {"notes": ["The gap with spin–orbit coupling is HSE06's, less the 0.01 eV that the coupling takes from the gap in r²SCAN on this structure."]}, "run_times": {"this_property": ["HSE06 single point with band energies (4 atoms, 256 k-points, bands at 2 k-points): 22 s on 16 vCPUs (Intel Xeon).", "r²SCAN+SOC single point with band energies (4 atoms, 256 k-points, with a search for the band edges): 51 s on 4 vCPUs (AMD EPYC).", "Together these used 9.3 vCPU-minutes.", "Of these, the runs added for a study of the band edges with spin–orbit coupling used 3.4 vCPU-minutes."]}}